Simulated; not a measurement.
{"formula": "SrB5O7F3", "space_group": "Cmc2_1", "property": "Raman spectrum", "method": {"name": "harmonic modes at Γ, from force constants, Born charges and Raman tensors by perturbation theory in r²SCAN, with Placzek's formula for a powder's areas at 532 nm and 300 K, off resonance", "program": "The DFT code, with our own scripts for the modes, their symmetries and their areas", "known_error": "In our tests on 40 insulators, half of 110 measured Raman lines were met within 1.4%, and nine in ten within 7%; the line of largest area was the one that is measured strongest in 8 of 10 crystals (whose spectra we took from memory), and no efficiency was set against a measured one."}, "notes": ["Strongest means of largest area. Widths aren't calculated, and a narrow line may stand taller.", "Only a few kinds of bond are examined in naming a mode's motion, so it may also stretch others.", "Stability away from Γ wasn't calculated.", "The remaining notes are on the crystal's structure and ground state.", "The gap in r²SCAN is typically 20 to 30% too narrow, by our tests."], "caution": "Some of these results are doubtful; see the notes after them.", "structure": {"cell": {"a": 10.018, "b": 8.666, "c": 8.096}, "sites": [["Sr", "4a", 0, 0.2417, 0], ["B", "4a", 0, 0.1744, 0.3833], ["B", "8b", 0.1349, 0.3559, 0.5792], ["B", "8b", 0.2339, 0.2338, 0.3262], ["O", "4a", 0, 0.3082, 0.5037], ["O", "8b", 0.1145, 0.1765, 0.2761], ["O", "8b", 0.1493, 0.2881, 0.7417], ["O", "8b", 0.243, 0.3136, 0.471], ["F", "4a", 0, 0.0384, 0.481], ["F", "8b", 0.1316, 0.4806, 0.0928]], "relaxed_in": "r²SCAN", "starting_structure": "a calculated one from the Open Quantum Materials Database"}, "values": {"lines_allowed_by_symmetry": 93, "strongest_line_cm-1": 86, "strongest_line_percent_of_area": 10, "strongest_line_efficiency_1e-9_per_cm_per_sr": 5.1, "total_efficiency_1e-9_per_cm_per_sr": 51, "lines": [{"frequency_cm-1": 32, "symmetry": "A2", "area_percent_of_strongest": null, "kinetic_energy_and_motion": "F 53%, O 38%"}, {"frequency_cm-1": 86, "symmetry": "A1", "area_percent_of_strongest": 100, "kinetic_energy_and_motion": "Sr 49%, F 24%, O 20%"}, {"frequency_cm-1": 92, "symmetry": "B1", "area_percent_of_strongest": 24, "kinetic_energy_and_motion": "F 49%, O 37%"}, {"frequency_cm-1": 106, "symmetry": "B2", "area_percent_of_strongest": "<1", "kinetic_energy_and_motion": "F 35%, Sr 30%, O 28%"}, {"frequency_cm-1": 110, "symmetry": "A1", "area_percent_of_strongest": 28, "kinetic_energy_and_motion": "F 46%, O 37%"}, {"frequency_cm-1": 114, "symmetry": "A2", "area_percent_of_strongest": 3, "kinetic_energy_and_motion": "F 53%, O 27%, Sr 17%"}, {"frequency_cm-1": 118, "symmetry": "B1", "area_percent_of_strongest": 3, "kinetic_energy_and_motion": "O 53%, F 36%"}, {"frequency_cm-1": 135, "symmetry": "B2", "area_percent_of_strongest": 29, "kinetic_energy_and_motion": "F 44%, O 37%, Sr 17%"}, {"frequency_cm-1": 136, "symmetry": "A2", "area_percent_of_strongest": 9, "kinetic_energy_and_motion": "Sr 46%, O 24%, F 23%"}, {"frequency_cm-1": 149, "symmetry": "B1", "area_percent_of_strongest": 9, "kinetic_energy_and_motion": "F 55%, O 41%"}, {"frequency_cm-1": 151, "symmetry": "B2", "area_percent_of_strongest": 2, "kinetic_energy_and_motion": "Sr 65%, O 19%"}, {"frequency_cm-1": 157, "symmetry": "A1", "area_percent_of_strongest": 83, "kinetic_energy_and_motion": "O 49%, Sr 23%, F 22%"}, {"frequency_cm-1": 169, "symmetry": "A1", "area_percent_of_strongest": 5, "kinetic_energy_and_motion": "Sr 68%, O 19%"}, {"frequency_cm-1": 171, "symmetry": "B2", "area_percent_of_strongest": 4, "kinetic_energy_and_motion": "Sr 54%, F 28%, O 17%"}, {"frequency_cm-1": 179, "symmetry": "B1", "area_percent_of_strongest": 3, "kinetic_energy_and_motion": "Sr 61%, O 23%"}, {"frequency_cm-1": 181, "symmetry": "A1", "area_percent_of_strongest": 8, "kinetic_energy_and_motion": "O 37%, F 29%, Sr 24%"}, {"frequency_cm-1": 185, "symmetry": "A2", "area_percent_of_strongest": "<1", "kinetic_energy_and_motion": "O 46%, Sr 33%"}, {"frequency_cm-1": 206, "symmetry": "A2", "area_percent_of_strongest": 32, "kinetic_energy_and_motion": "F 56%, O 33%"}, {"frequency_cm-1": 215, "symmetry": "B2", "area_percent_of_strongest": "<1", "kinetic_energy_and_motion": "F 50%, O 42%"}, {"frequency_cm-1": 232, "symmetry": "A1", "area_percent_of_strongest": 40, "kinetic_energy_and_motion": "O 50%, F 46%"}, {"frequency_cm-1": 242, "symmetry": "A2", "area_percent_of_strongest": "<1", "kinetic_energy_and_motion": "O 68%, B 20%"}, {"frequency_cm-1": 281, "symmetry": "B1", "area_percent_of_strongest": "<1", "kinetic_energy_and_motion": "F 64%, O 24%"}, {"frequency_cm-1": 283, "symmetry": "A2", "area_percent_of_strongest": 3, "kinetic_energy_and_motion": "O 50%, F 36%"}, {"frequency_cm-1": 290, "symmetry": "B2", "area_percent_of_strongest": 1, "kinetic_energy_and_motion": "O 53%, F 35%"}, {"frequency_cm-1": 306, "symmetry": "B1", "area_percent_of_strongest": 5, "kinetic_energy_and_motion": "O 59%, F 33%"}, {"frequency_cm-1": 311, "symmetry": "A1", "area_percent_of_strongest": 44, "kinetic_energy_and_motion": "F 78%, O 15%"}, {"frequency_cm-1": 315, "symmetry": "B2", "area_percent_of_strongest": 3, "kinetic_energy_and_motion": "F 66%, O 26%"}, {"frequency_cm-1": 319, "symmetry": "A2", "area_percent_of_strongest": "<1", "kinetic_energy_and_motion": "O 61%, F 27%"}, {"frequency_cm-1": 323, "symmetry": "A1", "area_percent_of_strongest": 23, "kinetic_energy_and_motion": "O 55%, F 32%"}, {"frequency_cm-1": 334, "symmetry": "B1", "area_percent_of_strongest": "<1", "kinetic_energy_and_motion": "O 69%, F 23%"}, {"frequency_cm-1": 337, "symmetry": "B2", "area_percent_of_strongest": 3, "kinetic_energy_and_motion": "O 68%, F 17%"}, {"frequency_cm-1": 390, "symmetry": "A1", "area_percent_of_strongest": 95, "kinetic_energy_and_motion": "O 78%"}, {"frequency_cm-1": 403, "symmetry": "B2", "area_percent_of_strongest": "<1", "kinetic_energy_and_motion": "O 61%, F 20%, B 19%"}, {"frequency_cm-1": 416, "symmetry": "B1", "area_percent_of_strongest": 2, "kinetic_energy_and_motion": "O 58%, B 25%, F 17%"}, {"frequency_cm-1": 427, "symmetry": "A2", "area_percent_of_strongest": "<1", "kinetic_energy_and_motion": "O 62%, B 22%, F 17%"}, {"frequency_cm-1": 432, "symmetry": "B2", "area_percent_of_strongest": 2, "kinetic_energy_and_motion": "O 72%, B 16%"}, {"frequency_cm-1": 453, "symmetry": "A2", "area_percent_of_strongest": 6, "kinetic_energy_and_motion": "O 54%, F 25%, B 22%"}, {"frequency_cm-1": 471, "symmetry": "A1", "area_percent_of_strongest": 26, "kinetic_energy_and_motion": "O 66%, F 19%"}, {"frequency_cm-1": 493, "symmetry": "A1", "area_percent_of_strongest": 22, "kinetic_energy_and_motion": "O 58%, F 32%"}, {"frequency_cm-1": 499, "symmetry": "B1", "area_percent_of_strongest": 4, "kinetic_energy_and_motion": "O 51%, F 38%"}, {"frequency_cm-1": 512, "symmetry": "B2", "area_percent_of_strongest": 1, "kinetic_energy_and_motion": "O 55%, F 29%, B 16%"}, {"frequency_cm-1": 526, "symmetry": "A2", "area_percent_of_strongest": "<1", "kinetic_energy_and_motion": "F 50%, O 39%"}, {"frequency_cm-1": 538, "symmetry": "B1", "area_percent_of_strongest": 3, "kinetic_energy_and_motion": "O 53%, B 32%"}, {"frequency_cm-1": 559, "symmetry": "A2", "area_percent_of_strongest": "<1", "kinetic_energy_and_motion": "O 66%, B 23%"}, {"frequency_cm-1": 559, "symmetry": "A1", "area_percent_of_strongest": 71, "kinetic_energy_and_motion": "F 44%, O 34%, B 22%"}, {"frequency_cm-1": 566, "symmetry": "B2", "area_percent_of_strongest": 3, "kinetic_energy_and_motion": "F 45%, O 42%"}, {"frequency_cm-1": 587, "symmetry": "B2", "area_percent_of_strongest": 6, "kinetic_energy_and_motion": "O 47%, B 41%"}, {"frequency_cm-1": 588, "symmetry": "A1", "area_percent_of_strongest": 13, "kinetic_energy_and_motion": "O 62%, F 26%"}, {"frequency_cm-1": 600, "symmetry": "B1", "area_percent_of_strongest": 6, "kinetic_energy_and_motion": "O 69%, B 24%"}, {"frequency_cm-1": 613, "symmetry": "A1", "area_percent_of_strongest": 65, "kinetic_energy_and_motion": "O 59%, B 31%"}, {"frequency_cm-1": 644, "symmetry": "B2", "area_percent_of_strongest": "<1", "kinetic_energy_and_motion": "O 69%, F 17%"}, {"frequency_cm-1": 670, "symmetry": "A1", "area_percent_of_strongest": 4, "kinetic_energy_and_motion": "B 70%, O 28%"}, {"frequency_cm-1": 673, "symmetry": "A2", "area_percent_of_strongest": "<1", "kinetic_energy_and_motion": "B 60%, O 37%"}, {"frequency_cm-1": 674, "symmetry": "B2", "area_percent_of_strongest": 2, "kinetic_energy_and_motion": "B 65%, O 34%"}, {"frequency_cm-1": 678, "symmetry": "B1", "area_percent_of_strongest": 3, "kinetic_energy_and_motion": "O 49%, B 44%"}, {"frequency_cm-1": 697, "symmetry": "B1", "area_percent_of_strongest": "<1", "kinetic_energy_and_motion": "B 57%, O 37%"}, {"frequency_cm-1": 703, "symmetry": "B2", "area_percent_of_strongest": "<1", "kinetic_energy_and_motion": "O 53%, B 35%"}, {"frequency_cm-1": 729, "symmetry": "A2", "area_percent_of_strongest": 2, "kinetic_energy_and_motion": "O 62%, B 33%"}, {"frequency_cm-1": 729, "symmetry": "A1", "area_percent_of_strongest": 64, "kinetic_energy_and_motion": "O 48%, B 44%"}, {"frequency_cm-1": 784, "symmetry": "B1", "area_percent_of_strongest": 3, "kinetic_energy_and_motion": "O 52%, B 42%; stretches B–O"}, {"frequency_cm-1": 785, "symmetry": "A2", "area_percent_of_strongest": 3, "kinetic_energy_and_motion": "B 53%, O 44%; stretches B–O"}, {"frequency_cm-1": 796, "symmetry": "A2", "area_percent_of_strongest": "<1", "kinetic_energy_and_motion": "O 82%, B 17%"}, {"frequency_cm-1": 808, "symmetry": "B1", "area_percent_of_strongest": "<1", "kinetic_energy_and_motion": "O 75%, B 17%"}, {"frequency_cm-1": 811, "symmetry": "B2", "area_percent_of_strongest": 1, "kinetic_energy_and_motion": "O 65%, F 22%"}, {"frequency_cm-1": 820, "symmetry": "A1", "area_percent_of_strongest": 3, "kinetic_energy_and_motion": "O 74%, B 15%; stretches B–O"}, {"frequency_cm-1": 842, "symmetry": "B2", "area_percent_of_strongest": 1, "kinetic_energy_and_motion": "B 52%, O 44%; stretches B–O"}, {"frequency_cm-1": 865, "symmetry": "A1", "area_percent_of_strongest": 13, "kinetic_energy_and_motion": "O 48%, B 38%"}, {"frequency_cm-1": 876, "symmetry": "B1", "area_percent_of_strongest": 2, "kinetic_energy_and_motion": "O 59%, B 39%"}, {"frequency_cm-1": 957, "symmetry": "A2", "area_percent_of_strongest": 1, "kinetic_energy_and_motion": "B 55%, O 29%, F 16%; stretches B–F"}, {"frequency_cm-1": 961, "symmetry": "A1", "area_percent_of_strongest": 40, "kinetic_energy_and_motion": "B 56%, O 33%"}, {"frequency_cm-1": 963, "symmetry": "B2", "area_percent_of_strongest": 4, "kinetic_energy_and_motion": "O 46%, B 44%"}, {"frequency_cm-1": 993, "symmetry": "B1", "area_percent_of_strongest": 6, "kinetic_energy_and_motion": "B 77%; stretches B–F and B–O"}, {"frequency_cm-1": 998, "symmetry": "A1", "area_percent_of_strongest": 29, "kinetic_energy_and_motion": "B 68%, O 28%; stretches B–O"}, {"frequency_cm-1": 1007, "symmetry": "A2", "area_percent_of_strongest": "<1", "kinetic_energy_and_motion": "B 71%, O 29%; stretches B–O"}, {"frequency_cm-1": 1019, "symmetry": "B2", "area_percent_of_strongest": 2, "kinetic_energy_and_motion": "B 75%; stretches B–F"}, {"frequency_cm-1": 1023, "symmetry": "A1", "area_percent_of_strongest": 4, "kinetic_energy_and_motion": "B 71%, O 24%; stretches B–O"}, {"frequency_cm-1": 1057, "symmetry": "B2", "area_percent_of_strongest": "<1", "kinetic_energy_and_motion": "B 62%, O 36%; stretches B–O"}, {"frequency_cm-1": 1059, "symmetry": "A2", "area_percent_of_strongest": "<1", "kinetic_energy_and_motion": "O 57%, B 43%; stretches B–O"}, {"frequency_cm-1": 1068, "symmetry": "A1", "area_percent_of_strongest": 5, "kinetic_energy_and_motion": "B 72%, O 25%; stretches B–O"}, {"frequency_cm-1": 1074, "symmetry": "B1", "area_percent_of_strongest": "<1", "kinetic_energy_and_motion": "B 62%, O 38%; stretches B–O"}, {"frequency_cm-1": 1078, "symmetry": "B2", "area_percent_of_strongest": "<1", "kinetic_energy_and_motion": "B 76%, O 23%; stretches B–O"}, {"frequency_cm-1": 1185, "symmetry": "A1", "area_percent_of_strongest": 14, "kinetic_energy_and_motion": "O 62%, B 37%; stretches B–O"}, {"frequency_cm-1": 1208, "symmetry": "A2", "area_percent_of_strongest": "<1", "kinetic_energy_and_motion": "B 53%, O 46%; stretches B–O"}, {"frequency_cm-1": 1221, "symmetry": "B1", "area_percent_of_strongest": 3, "kinetic_energy_and_motion": "O 51%, B 49%; stretches B–O"}, {"frequency_cm-1": 1227, "symmetry": "B2", "area_percent_of_strongest": 2, "kinetic_energy_and_motion": "B 50%, O 50%; stretches B–O"}, {"frequency_cm-1": 1335, "symmetry": "A2", "area_percent_of_strongest": "<1", "kinetic_energy_and_motion": "B 75%, O 24%; stretches B–O"}, {"frequency_cm-1": 1343, "symmetry": "A1", "area_percent_of_strongest": 4, "kinetic_energy_and_motion": "B 76%, O 24%; stretches B–O"}, {"frequency_cm-1": 1387, "symmetry": "B1", "area_percent_of_strongest": "<1", "kinetic_energy_and_motion": "B 78%, O 22%; stretches B–O"}, {"frequency_cm-1": 1397, "symmetry": "A2", "area_percent_of_strongest": "<1", "kinetic_energy_and_motion": "B 77%, O 23%; stretches B–O"}, {"frequency_cm-1": 1409, "symmetry": "B1", "area_percent_of_strongest": 2, "kinetic_energy_and_motion": "B 70%, O 30%; stretches B–O"}, {"frequency_cm-1": 1448, "symmetry": "A1", "area_percent_of_strongest": "<1", "kinetic_energy_and_motion": "B 68%, O 32%; stretches B–O"}, {"frequency_cm-1": 1451, "symmetry": "B2", "area_percent_of_strongest": "<1", "kinetic_energy_and_motion": "B 68%, O 31%; stretches B–O"}, {"frequency_cm-1": 1459, "symmetry": "B2", "area_percent_of_strongest": "<1", "kinetic_energy_and_motion": "B 69%, O 30%; stretches B–O"}], "optical_modes_by_where_symmetry_allows_them": {"Raman": "22A2", "Raman and infrared": "25A1 + 21B1 + 25B2"}, "mean_electronic_permittivity": 2.31}, "ground_state": {"method": "r²SCAN", "program": "dft", "energy_above_hull_meV_per_atom": 0, "magnetic_order": "none"}, "notes_on_the_results": {"notes": ["Its lines under 50 cm⁻¹ aren't counted among the strongest, in the shares or in the efficiencies. They lie close to the laser's own line, and their areas go nearly as the inverse square of an unsure frequency. As calculated, and in percent of the strongest line above 50 cm⁻¹, the area is 58 at 32 cm⁻¹.", "The line at 390 cm⁻¹ is 95% as strong as the strongest, so a small error could make them change places.", "In the vibration at 86 cm⁻¹, with the largest move of an atom taken as 0.1 Å, the first-order changes of length include −0.02 to +0.06 Å for Sr–F (2.43 to 2.57 Å long, and changing most at 2.57) and 0.00 to +0.02 Å for Sr–O (2.58 to 2.63 Å long, and changing most at 2.60).", "For the three strongest lines above 50 cm⁻¹, the sites with at least 15% of the kinetic energy are: Sr (49%) in the A1 line at 86 cm⁻¹; O2 (23%), O4 (21%) and O1 (20%) in the A1 line at 390 cm⁻¹; Sr (23%), O2 (19%), F1 (18%) and O4 (17%) in the A1 line at 157 cm⁻¹. An element's sites are numbered in the structure's order.", "Polar modes are given at their transverse frequencies, with only the Raman area that is scattered within about 15 cm⁻¹ of those. Their longitudinal and oblique waves scatter at other frequencies, up to 1492 cm⁻¹, and are left out of the lines, the total and the shares.", "The remaining notes are on the crystal's structure and ground state.", "The crystal's relaxation moved far from the starting structure."]}, "run_times": {"this_property": ["r²SCAN DFPT Γ-point phonons, permittivity and Born charges with their ground state (32 atoms, 32 k-points, further k-points of its own for the field's response): 86 s on 16 vCPUs (AMD EPYC).", "r²SCAN DFPT Raman tensors and χ⁽²⁾ with their ground state (32 atoms, 18 k-points, 3×3×3 k-mesh for the density and further k-points of its own for the field's response): 55 s on 16 vCPUs (AMD EPYC).", "Together these used 38 vCPU-minutes."]}}